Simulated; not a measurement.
{"formula": "LaMg6Ni6", "space_group": "Immm", "property": "plasma frequency and Fermi velocity", "method": {"name": "r²SCAN", "program": "The DFT code and BoltzTraP2 26.3.1", "known_error": "In our tests on 28 metals, its plasma frequencies missed the measured ones by 13% in the median and were mostly too high, most of all in the magnets Fe and FeSn, at 1.7 and 2.6 times the measured."}, "notes": ["BoltzTraP2 interpolated the bands from 1220 irreducible k-points. The sums over the Fermi surface are at 300 K, without spin–orbit coupling. The plasma frequency is Drude's, unscreened. All electrons are taken to have one mean free path λ, which isn't calculated. Correlations that make electrons heavier are left out."], "structure": {"cell": {"a": 5.114, "b": 8.826, "c": 9.037}, "sites": [["La", "2a", 0, 0, 0], ["Mg", "4g", 0, 0.3373, 0], ["Mg", "4i", 0, 0, 0.3497], ["Mg", "4j", 0.5, 0, 0.1962], ["Ni", "4h", 0, 0.2676, 0.5], ["Ni", "8k", 0.25, 0.25, 0.25]], "relaxed_in": "r²SCAN", "starting_structure": "a calculated one from the Alexandria database"}, "values": {"plasma_frequency_eV": 3.11, "rms_fermi_velocity_1e5_m_per_s": 3.64, "resistivity_times_mean_free_path_1e-16_ohm_m2": 19.9, "lowest_plasma_frequency_eV": 2.61, "highest_plasma_frequency_eV": 3.79, "resistivity_times_mean_free_path_along_best_axis_1e-16_ohm_m2": 14.5, "resistivity_times_mean_free_path_along_worst_axis_1e-16_ohm_m2": 26.5}, "ground_state": {"method": "r²SCAN", "program": "dft", "energy_above_hull_meV_per_atom": 73, "magnetic_order": "none"}, "notes_on_the_results": {"notes": ["The plasma frequency is 3.79 eV along b, 2.80 along a and 2.61 along c, with a root mean square of 3.11. On their own k-mesh, these sums have 0.44 states per eV and atom at the Fermi level.", "The resistivity times λ is 14.5 × 10⁻¹⁶ Ω m² along b, 22.6 along a and 26.5 along c, with a harmonic mean of 19.9."]}, "run_times": {"this_property": ["r²SCAN single point with band energies, 8 runs (13 atoms, 256 k-points): from 16 s (bands at 320 k-points) to 57 s (bands at 439 k-points) on 16 vCPUs, summing to 4.2 min.", "BoltzTraP2, band interpolation and Boltzmann transport, 4 runs (13 atoms, 8 bands): from 4 s (71 irreducible k-points) to 12 s (1,220 irreducible k-points) on 4 vCPUs (AMD EPYC), summing to 24 s.", "Together these used 69 vCPU-minutes."]}}